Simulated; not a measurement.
{"formula": "Ba3ZnO4", "space_group": "R-3c", "property": "spin–orbit splittings at the band edges", "method": {"name": "r²SCAN with spin–orbit coupling", "program": "dft", "known_error": "In our tests on 11 semiconductors with no atom heavier than tellurium, r²SCAN's split-off energies were typically 5% under the measured ones (in Carrier and Wei, arXiv:cond-mat/0403409), while its gaps are usually too narrow, and its spin splittings have had only one test against measurement (Sakano et al., arXiv:1205.3005)."}, "notes": ["The bands, and so the gap, were made self-consistent with spin–orbit coupling, with no atom moved.", "The crystal has an inversion, which with time reversal keeps every level twofold, so no band's spins are split.", "Coordinates of k are in the reciprocal axes of the conventional cell.", "The remaining notes are on the crystal's structure and ground state.", "The gap in r²SCAN is typically 20 to 30% too narrow, by our tests."], "values": {"r²SCAN_gap_without_the_coupling_eV": 2.52, "r²SCAN_gap_with_the_coupling_eV": 2.51, "valence_top_at": "Γ", "conduction_bottom_at": "near k = (0, 0, 0.66)", "valence_spin_splitting_meV": 0, "valence_spin_splitting_coefficient_α_eV_Å": 0, "conduction_spin_splitting_meV": 0, "conduction_spin_splitting_coefficient_α_eV_Å": 0}, "structure": {"cell": {"a": 7.905, "c": 16.531}, "sites": [["Ba", "18e", 0.4118, 0, 0.25], ["Zn", "6a", 0, 0, 0.25], ["O", "6b", 0, 0, 0], ["O", "18e", 0.7624, 0, 0.25]], "relaxed_in": "r²SCAN", "starting_structure": "a calculated one, made by putting other elements into a structure from the Materials Project or the Crystallography Open Database and relaxing it with the learned potential PET-OMat"}, "ground_state": {"method": "r²SCAN", "program": "dft", "energy_above_hull_meV_per_atom": 27, "magnetic_order": "none"}, "notes_on_the_results": {"notes": ["Without the coupling, the valence edge at Γ has three levels within 276 meV. With it, the second pair of levels there lies 17 meV lower than the first, and the third 287 meV lower. The closest fit to one threefold level has a split-off energy of 27 meV. That doesn't count as a value, since unrelated levels can fit so small an energy by chance.", "Without the coupling, the conduction edge isn't a threefold level that lies clear of the other bands, so it gets no split-off energy."]}, "run_times": {"this_property": ["r²SCAN+SOC single point with band energies (16 atoms, 50 k-points, with a search for the band edges): 3.9 min on 16 vCPUs (AMD EPYC)."]}}